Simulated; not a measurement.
{"formula": "MgCr5Se8", "space_group": "F-43m", "property": "band gap", "method": {"name": "HSE06, without phonons or spin–orbit coupling", "program": "The DFT code, with its own PAW data", "known_error": "In our tests on 44 magnetic insulators of 3d metals, HSE06 missed the measured gap, mostly an edge of absorption, by 0.7 eV on average, and was usually too wide."}, "notes": ["HSE06 can open a false gap in a magnetic chalcogenide, pnictide or intermetallic compound of V, Cr, Fe, Co or Ni that is really a metal, or make a real gap far too wide: in one of our tests three times the measured one.", "The remaining notes are on the crystal's structure and ground state.", "Without a U, r²SCAN can turn an insulating sulfide or selenide with moments into a metal, as r²SCAN did GaV₄S₈ in our tests, though most such metals had no gap in HSE06 either.", "r²SCAN can give a metal moments that are too large, or that the real one lacks, and can choose the wrong order.", "r²SCAN's large moments on Cr made several metals' volumes over 5% too large in our tests."], "caution": "The crystal's structure or ground state is in some doubt; see the notes after the results.", "values": {"band_gap_eV": 0.48, "gap_type": null, "least_direct_gap_eV": null}, "structure": {"cell": {"a": 10.664}, "sites": [["Mg", "4a", 0, 0, 0], ["Cr", "4c", 0.25, 0.25, 0.25], ["Cr", "16e", 0.6252, 0.6252, 0.6252], ["Se", "16e", 0.3849, 0.3849, 0.3849], ["Se", "16e", 0.8628, 0.8628, 0.8628]], "relaxed_in": "r²SCAN", "starting_structure": "a calculated one from the Alexandria database"}, "ground_state": {"method": "r²SCAN", "program": "dft", "energy_above_hull_meV_per_atom": 30, "band_gap_eV": 0.0, "magnetic_order": "ferromagnetic"}, "notes_on_the_results": {"notes": ["By itself the majority spin has a gap of 0.48 eV, and the minority spin one of 2.83.", "The band edges were sought over the whole zone, but the least direct gap wasn't.", "HSE06's state is the lowest that the DFT code found in a search among other orbitals, spin states and valences, in the ground state's cell and magnetic order.", "It lies 18 meV per atom below the state that HSE06 reaches without a search, which has no gap.", "Its electrons have less symmetry than the structure, which wasn't relaxed in that state.", "A distortion would probably widen the gap.", "The search can miss a lower state, and doesn't try orders of the charges or orbitals that need a larger cell.", "The gap is from a k-mesh of 64 points, and changes by under 1% on one of 216.", "The remaining notes are on the crystal's structure and ground state.", "The gap depends on the magnetic order: on the k-points of the final runs in r²SCAN, an order with opposed spins at +12.7 meV per Cr has a gap of about 0.5 eV, where the given order has none.", "The Cr ions lie on a symmetry axis and, by a rough count from the net moment, may have their d level partly filled, and no run started from a Jahn–Teller distortion that alternates from ion to ion. So r²SCAN could have missed a gap that needs such a distortion, or an order of the orbitals or charges.", "The ground state's Fermi level lies about 0.3 eV below a gap of about 0.3 eV, with 1 hole between them for every 14 atoms."]}, "run_times": {"this_property": ["HSE06 single point (14 atoms, 4×4×4 k-mesh, spin-polarised): 3.2 min on 16 vCPUs (Intel Xeon).", "HSE06 search for a lower state of the electrons (14 atoms, 4×4×4 k-mesh, spin-polarised): 36 min on 16 vCPUs (Intel Xeon).", "HSE06 single point with a search for the band edges (14 atoms, 4×4×4 k-mesh, spin-polarised): 89 s on 16 vCPUs (Intel Xeon).", "HSE06 single point with a search for the band edges, on a denser k-mesh (14 atoms, 6×6×6 k-mesh, spin-polarised): 3.1 min on 16 vCPUs (Intel Xeon).", "Together these used 12 vCPU-hours."]}}